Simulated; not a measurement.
{"formula": "NiAu3Sn6", "space_group": "P2_1/c", "property": "plasma frequency and Fermi velocity", "method": {"name": "r²SCAN", "program": "The DFT code and BoltzTraP2 26.3.1", "known_error": "In our tests on 28 metals, its plasma frequencies missed the measured ones by 13% in the median and were mostly too high, most of all in the magnets Fe and FeSn, at 1.7 and 2.6 times the measured."}, "notes": ["BoltzTraP2 interpolated the bands from 7265 irreducible k-points. The sums over the Fermi surface are at 300 K, without spin–orbit coupling. The plasma frequency is Drude's, unscreened. All electrons are taken to have one mean free path λ, which isn't calculated. Correlations that make electrons heavier are left out.", "The remaining notes are on the crystal's structure and ground state.", "r²SCAN puts grey tin, the reference for Sn, about 0.1 eV per atom too far below white tin, the metal (against the real difference in Mehl et al., arXiv:2010.07168). So a metal's formation energy can be about 0.1 eV too high for each Sn atom, as our fit to measured intermetallics also finds, with a wide scatter. That changes its energy above the hull only where elemental Sn is a competing phase."], "values": {"plasma_frequency_eV": 4.06, "rms_fermi_velocity_1e5_m_per_s": 5.98, "resistivity_times_mean_free_path_1e-16_ohm_m2": 19.1, "lowest_plasma_frequency_eV": 3.84, "highest_plasma_frequency_eV": 4.37, "resistivity_times_mean_free_path_along_best_axis_1e-16_ohm_m2": 16.9, "resistivity_times_mean_free_path_along_worst_axis_1e-16_ohm_m2": 21.3}, "structure": {"cell": {"a": 7.132, "b": 6.531, "c": 11.731, "beta": 124.85}, "sites": [["Ni", "2a", 0, 0, 0], ["Au", "2d", 0.5, 0, 0.5], ["Au", "4e", 0.1948, 0.1756, 0.7137], ["Sn", "4e", 0.0875, 0.1684, 0.42], ["Sn", "4e", 0.243, 0.6316, 0.4081], ["Sn", "4e", 0.3919, 0.5559, 0.7328]], "relaxed_in": "r²SCAN", "starting_structure": "a calculated one from the Alexandria database"}, "ground_state": {"method": "r²SCAN", "program": "dft", "energy_above_hull_meV_per_atom": 62, "magnetic_order": "none"}, "notes_on_the_results": {"notes": ["The plasma frequency is 4.37 eV at 3° from c, 3.95 at 3° from the normal to the bc plane and 3.84 along b, with a root mean square of 4.06. On their own k-mesh, these sums have 0.39 states per eV and atom at the Fermi level.", "The resistivity times λ is 16.9 × 10⁻¹⁶ Ω m² at 8° from c, 19.7 at 8° from the normal to the bc plane and 21.3 along b, with a harmonic mean of 19.1."]}, "run_times": {"this_property": ["r²SCAN single point with band energies, 23 runs (20 atoms, 96 k-points): from 27 s (bands at 55 k-points) to 5.0 min (bands at 651 k-points) on 16 vCPUs (Intel Xeon), summing to 51 min.", "BoltzTraP2, band interpolation and Boltzmann transport, 5 runs (20 atoms): from 2 s (8 bands, 55 irreducible k-points) to 34 s (11 bands, 2,604 irreducible k-points) on 4 vCPUs (AMD EPYC), summing to 50 s.", "BoltzTraP2, band interpolation and Boltzmann transport (20 atoms, 11 bands, 7,265 irreducible k-points): 2.3 min on 32 vCPUs (AMD EPYC).", "Together these used 15 vCPU-hours."]}}